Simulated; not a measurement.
{"formula": "CoTi4Se8", "space_group": "C2/m", "property": "band gap", "method": {"name": "HSE06, without phonons or spin–orbit coupling", "program": "dft", "known_error": "In our tests HSE06 and r²SCAN disagreed on which magnets are half-metals, as on Co₂MnSi and Co₂FeSi, and we have no test of one spin's gap against measurement."}, "notes": ["HSE06 exaggerates a metal's splitting of the spins, and can make a half-metal of one that really has no such gap, or no moments.", "The calculation keeps the crystal's symmetry, so it could miss a gap that needs orbitals or charges to order, or atoms to pair.", "The remaining notes are on the crystal's structure and ground state.", "Without a U, r²SCAN can turn an insulating sulfide or selenide with moments into a metal, as r²SCAN did GaV₄S₈ in our tests, though most such metals had no gap in HSE06 either.", "r²SCAN can give a metal moments that are too large, or that the real one lacks, and can choose the wrong order."], "caution": "The crystal's structure or ground state is in some doubt; see the notes after the results.", "values": {"band_gap_eV": 0.0, "gap_of_one_spin_eV": 0.58}, "structure": {"cell": {"a": 11.996, "b": 7.161, "c": 8.594, "beta": 133.91}, "sites": [["Co", "2a", 0, 0, 0], ["Ti", "4h", 0, 0.2609, 0.5], ["Ti", "4i", 0.2521, 0, 0.0069], ["Se", "4i", 0.0396, 0, 0.3326], ["Se", "4i", 0.456, 0, 0.6683], ["Se", "8j", 0.2062, 0.2506, 0.1684]], "relaxed_in": "r²SCAN", "starting_structure": "a calculated one, made by putting other elements into a structure from the Materials Project or the Crystallography Open Database and relaxing it with the learned potential PET-OMat"}, "ground_state": {"method": "r²SCAN", "program": "dft", "energy_above_hull_meV_per_atom": 0, "band_gap_eV": 0.0, "magnetic_order": "ferromagnetic", "kind_of_order_is_decided_in_this_method": false}, "notes_on_the_results": {"notes": ["It is a half-metal in HSE06: the majority spin has a gap of 0.58 eV, with the Fermi level about 0.5 eV above the gap's lower edge.", "In r²SCAN it isn't a half-metal.", "The remaining notes are on the crystal's structure and ground state.", "The magnetic order is undecided, since the lowest states are too close to rank with confidence."]}, "run_times": {"this_property": ["HSE06 single point with band energies (13 atoms, 4×4×4 k-mesh, bands at 6 k-points, spin-polarised): 2.6 min on 16 vCPUs (AMD EPYC).", "HSE06 single point with band energies (13 atoms, 4×4×4 k-mesh, bands at 6 k-points, spin-polarised): 1.9 min on 32 vCPUs (AMD EPYC).", "PBEsol+U single point, 6 runs (13 atoms, 12 k-points, spin-polarised): 13 to 21 s each on 4 vCPUs (AMD EPYC), summing to 1.7 min.", "PBEsol+U search for the lowest filling of the orbitals (13 atoms, 12 k-points, spin-polarised, light settings): 5.9 min on 4 vCPUs (AMD EPYC).", "Together these used 2.2 vCPU-hours."]}}